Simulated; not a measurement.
{"formula": "NaCaSiO3(OH)", "space_group": "P2_1", "property": "refractive index and optical absorption", "method": {"name": "r²SCAN by independent particles, moved to HSE06's gap, without excitons, local fields, phonons or spin–orbit coupling", "program": "dft", "known_error": "In our tests on 54 crystals with direct gaps over 1.2 eV, it missed the refractive index measured below the gap by 3% on average, while Abbe numbers were about a quarter too high, and absorption near the edge was often only half the measured."}, "notes": ["The onsets share the error of HSE06's gap. In our tests on 19 crystals other than halides to which it gave over 6 eV, HSE06 missed the measured gap, mostly an edge of absorption, by 0.65 eV on average, and was usually too narrow.", "The remaining notes are on the crystal's structure and ground state.", "The gap in r²SCAN is typically 20 to 30% too narrow, by our tests."], "values": {"refractive_index_at_long_wavelengths": 1.6, "electronic_permittivity": 2.56, "refractive_index_at_589_nm": 1.61, "refractive_index_at_589_nm_by_polarisation": {"at 31° from c": 1.6, "along b": 1.61, "at 58° from a": 1.64}, "birefringence_at_long_wavelengths": 0.039, "birefringence_at_589_nm": 0.04, "abbe_number": 66, "onset_of_direct_absorption_at_1_per_μm_eV": 6.92, "onset_above_band_gap_eV": 0.62, "onset_of_direct_absorption_at_10_per_μm_eV": 7.64, "direct_absorption_at_589_nm_per_μm": 0, "efficiency_of_an_ideal_solar_cell_0.5_μm_thick_by_direct_absorption_percent": 0.0}, "structure": {"cell": {"a": 5.4, "b": 7.033, "c": 5.453, "beta": 116.46}, "sites": [["Na", "2a", 0.1376, 0, 0.2572], ["Ca", "2a", 0.504, 0.2516, -0.007], ["H", "2a", 0.4603, 0.268, 0.4639], ["Si", "2a", 0.1566, 0.5116, 0.3737], ["O", "2a", 0.1755, 0.0024, 0.802], ["O", "2a", 0.2651, 0.5047, 0.7032], ["O", "2a", 0.2885, 0.6928, 0.2884], ["O", "2a", 0.2888, 0.315, 0.2948]], "relaxed_in": "r²SCAN", "starting_structure": "a measured one from the Crystallography Open Database"}, "ground_state": {"method": "r²SCAN", "program": "dft", "energy_above_hull_meV_per_atom": 0, "magnetic_order": "none"}, "notes_on_the_results": {"notes": ["Every transition is moved up by 1.05 eV, which makes the least direct gap 6.29 eV, as in HSE06. That is also its band gap.", "The transition across r²SCAN's least direct gap, at Γ, is weak: its Kane energy 2|p|²/m is 0.02 eV, as a mean over polarisations. The first transition at that point whose mean Kane energy is 1 eV or more lies 0.78 eV higher.", "Direct absorption that is under 1 per μm, but can still matter in a thick piece, begins at the least direct gap of 6.29 eV.", "Some polarisation reaches 1 per μm at 6.83 eV, and at 7.18 eV all of them do, a spread of 0.35 eV. The first polarisation lies along b and the last at 23° from a, 90° apart.", "Up to 13 eV, the mean ε₂, smoothed, has peaks of 3.1 at 10.4 eV and 3.1 at 11.2 eV."]}, "run_times": {"this_property": ["HSE06 single point with band energies (16 atoms, 32 k-points, bands at 4 k-points): 20 s on 16 vCPUs (AMD EPYC).", "r²SCAN single point with independent-particle optics, 2 runs (16 atoms, 90 k-points): 24 s (1 k-point for the optics, 39 empty bands) and 4.7 min (53 empty bands) on 4 vCPUs (AMD EPYC).", "Together these used 26 vCPU-minutes."]}}